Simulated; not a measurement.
{"formula": "Y6PdBr10", "space_group": "P-1", "property": "point defect", "of": {"defect": "O on Br's site", "site": ["Br", "2i", 0.4479, 0.8182, 0.0881]}, "method": {"name": "HSE06 supercell at one k-point, with the atoms held where r²SCAN+rVV10 left them after a search in PBEsol, and corrected for its size", "program": "VASP 6.6.1, with our DFT code for the band gap and the permittivities, our DFT code for the step to the valence-band top, and pydefect 0.10.1 for the correction", "known_error": "Only two deep acceptors' levels were checked, which were 0.06 and 0.13 eV deeper than measured. Any check of this hybrid's levels against measurement, here or in the notes, used r²SCAN's step from the supercell's highest filled level to the valence-band top. None was repeated with the hybrid's own step, which is used here. That step is calculated in our DFT code, and is taken to be the same in VASP."}, "notes": ["Charges from +1 to −1 were calculated, in a supercell of 51 atoms whose images lie 10.6 Å apart. There, at one mean-value k-point, away from Γ, VASP relaxed twelve defect structures with PBEsol, and then, with r²SCAN+rVV10, the best at each charge that the defect held. A relaxation stops, often at its first step in the second functional, once it is predicted to gain under 4 meV more in the first or 8 meV in the second, and that gain is counted. One that runs out of steps may have up to 50 meV left. The size correction (after Kumagai and Oba) uses a static permittivity of 8.7 to 12.5 by axis. Of three sites it is on the one that is lowest at a charge of −1, by 0.26 and 0.39 eV in PBEsol. Its other charges were started only there, and on another site its levels may differ. Of the five sites that Br has, only three were calculated.", "Each charge's spin was chosen at a k-point that splits degenerate levels, and in PBEsol unless another came close there, so a higher one may be the true one. Only the nearest neighbours are listed, so longer bonds may be left out."], "caution": "Some of these results are doubtful; see the notes after them.", "structure": {"cell": {"a": 7.213, "b": 9.058, "c": 9.062, "alpha": 108.76, "beta": 97.17, "gamma": 106.13}, "sites": [["Y", "2i", 0.0227, 0.6912, 0.9009], ["Y", "2i", 0.1254, 0.0423, 0.7455], ["Y", "2i", 0.3742, 0.1437, 0.1847], ["Pd", "1a", 0, 0, 0], ["Br", "2i", 0.0898, 0.371, 0.8206], ["Br", "2i", 0.2016, 0.7288, 0.637], ["Br", "2i", 0.2673, 0.084, 0.4645], ["Br", "2i", 0.373, 0.4702, 0.2781], ["Br", "2i", 0.4479, 0.8182, 0.0881]], "relaxed_in": "r²SCAN+rVV10", "starting_structure": "a calculated one from the Materials Project"}, "values": {"host_band_gap_eV": 0.72, "stable_charges": [0, -1], "further_charges_may_be_stable": true, "transition_levels": [{"charges": "0/-1", "above_valence_band_eV": null, "below_conduction_band_eV": null}]}, "ground_state": {"method": "r²SCAN+rVV10", "program": "our DFT code", "energy_above_hull_meV_per_atom": 14, "magnetic_order": "none"}, "notes_on_the_results": {"notes": ["VASP then ran HSE06 on three of the defect's structures and on the perfect cell, with the atoms held. Those are the states that were stable in r²SCAN or might become so, and the hybrid hasn't tested any other charge. The valence-band top is the perfect cell's highest level, moved by HSE06's own step from its k-point to the true top, and the gap of 0.7 eV is HSE06's by our DFT code. The step from the perfect cell's highest filled level to the valence-band top is 0.23 eV, by two HSE06 runs in our DFT code on r²SCAN+rVV10's structures: the perfect supercell at its one k-point, and the crystal's own cell on a k-mesh. Having only one k-point shifts that level, usually downwards through the exact exchange, and counting the step from it cancels that error.", "A carrier is widely spread in the hybrid. In so small a cell its exchange with itself and the size correction then make its level too deep, so that isn't settled. In our tests such acceptors came out 0.15 to 0.35 eV deeper than measured.", "A charge of +1 isn't counted, since its last carriers may belong to the host, and stay near the defect only in so small a cell. But it may be a real state of the defect.", "As the Fermi level rises through the gap, the defect's charge seems to go from +1 to 0, then −1. (+1/0) isn't settled, and came out 0.10 eV above the valence-band top and 0.61 eV below the conduction-band bottom. (0/−1) isn't settled, and came out 0.18 eV above the valence-band top and 0.54 eV below the conduction-band bottom.", "Counting from the valence-band top, the study from r²SCAN+rVV10's energies, in the same gap, has (0/−1) not settled.", "At a charge of −1, it has 4 Y at 2.32 to 2.48 Å, where Br had 4 Y at 2.97 to 3.02 Å, and lies 0.8 Å off the site, and 2 Y atoms have moved 0.6 to 0.7 Å towards the defect's site. At a charge of 0, with one unpaired electron and 88% of the atoms' spin on six Y and one Pd, it has 4 Y at 2.32 to 2.46 Å, where Br had 4 Y at 2.97 to 3.02 Å, and lies 0.8 Å off the site, and 2 Y atoms have moved 0.6 to 0.7 Å towards the defect's site. At a charge of +1, with two unpaired electrons, it has 4 Y at 2.33 to 2.39 Å, where Br had 4 Y at 2.97 to 3.02 Å, and lies 0.8 Å off the site, and 2 Y atoms have moved 0.7 to 0.8 Å towards the defect's site.", "At a charge of 0 a carrier has a wide orbital, which in so small a cell gains up to 0.08 eV too much by exchange with itself, so it may be bound that much less. At a charge of 0 the structure wasn't relaxed in the hybrid, and may spread the hole too far in so polar a crystal, so its level may be deeper.", "The remaining notes are on the crystal's structure and ground state.", "In r²SCAN+rVV10, a gap as narrow as this crystal's is often half the real one, or less."]}, "run_times": {"this_property": ["Our DFT code, r²SCAN single point, 2 runs (17 atoms): 11 s (36 k-points) and 14 s (80 k-points) on 16 vCPUs (AMD EPYC).", "Our DFT code, r²SCAN single point with band energies, 3 runs (17 atoms, 48 k-points): from 14 s (bands at 15 k-points) to 25 s (bands at 155 k-points) on 16 vCPUs (AMD EPYC), summing to 56 s.", "Our DFT code, HSE06 single point with band energies (17 atoms, 18 k-points, bands at 5 k-points): 2.4 min on 32 vCPUs (Intel Xeon).", "Our DFT code, HSE06 single point (17 atoms, 18 k-points): 68 s on 32 vCPUs (Intel Xeon).", "Our DFT code, r²SCAN single point with band energies (17 atoms, 36 k-points, bands at 4 k-points): 5 s on 16 vCPUs (AMD EPYC).", "Our DFT code, r²SCAN DFPT Γ-point phonons, permittivity and Born charges with their ground state (17 atoms, 80 k-points, 150-point k-mesh for the density and further k-points of its own for the field's response): 16 min on 16 vCPUs (Intel Xeon).", "pydefect, finite-size charge corrections, 23 runs: 2 to 4 s each on 4 vCPUs (AMD EPYC), summing to 61 s.", "Our DFT code, HSE06 single point of the perfect supercell for the step to the valence-band top (51 atoms, 1 k-point): 20 s on 16 vCPUs (Intel Xeon).", "Our DFT code, HSE06 single point with band edges for the step to the valence-band top (17 atoms, 36 k-points): 35 s on 16 vCPUs (Intel Xeon).", "Its runs, timed or not, include those on the perfect crystal, and the semilocal search for the defect's structures."]}}